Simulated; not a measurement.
{"formula": "Ca5Al2P6", "space_group": "Pbam", "property": "point defect", "of": {"defect": "P vacancy", "site": ["P", "4h", 0.0139, 0.4121, 0.5]}, "method": {"name": "DD-RSH-CAM supercell at one k-point, with the atoms held where r²SCAN left them after a search in PBEsol, and corrected for its size", "program": "VASP 6.6.1, with our DFT code for the band gap and the permittivities, and pydefect 0.10.1 for the correction"}, "notes": ["VASP then ran DD-RSH-CAM on four of the defect's structures and on the perfect cell, with the atoms held. Those are the states that were stable in r²SCAN or might become so, and the hybrid hasn't tested any other charge. The valence-band top is the perfect cell's highest level, moved by r²SCAN's step from its k-point to the true top, and the gap of 1.3 eV is DD-RSH-CAM's by our DFT code. DD-RSH-CAM's share of exact exchange falls from 100% at short range to 12% at long range, which is the inverse of the crystal's electronic permittivity, and is half way between at 0.4 Å."], "caution": "Some of these results are doubtful; see the notes after them.", "structure": {"cell": {"a": 11.111, "b": 12.765, "c": 4.026}, "sites": [["Ca", "2a", 0, 0, 0], ["Ca", "4g", 0.0891, 0.2536, 0], ["Ca", "4g", 0.1782, 0.5101, 0], ["Al", "4h", 0.1707, 0.7115, 0.5], ["P", "4g", 0.1592, 0.8134, 0], ["P", "4h", 0.0139, 0.4121, 0.5], ["P", "4h", 0.1594, 0.1008, 0.5]], "relaxed_in": "r²SCAN", "starting_structure": "a calculated one from the Alexandria database"}, "values": {"host_band_gap_eV": 1.29, "stable_charges": [1, 0, -1], "further_charges_may_be_stable": true, "transition_levels": [{"charges": "+1/0", "above_valence_band_eV": 0.76, "below_conduction_band_eV": 0.53}, {"charges": "0/-1", "above_valence_band_eV": 1.03, "below_conduction_band_eV": 0.26}]}, "ground_state": {"method": "r²SCAN", "program": "our DFT code", "energy_above_hull_meV_per_atom": 12, "magnetic_order": "none"}, "notes_on_the_results": {"notes": ["Charges from +3 to −1 were calculated, in a supercell of 78 atoms whose images lie 11.1 Å apart. There, at one mean-value k-point, away from Γ, VASP relaxed 16 defect structures with PBEsol, and then, with r²SCAN, the best at each charge that the defect held. A relaxation stops, often at its first step in the second functional, once it is predicted to gain under 4 meV more in the first or 8 meV in the second, and that gain is counted. One that runs out of steps may have up to 50 meV left. The size correction (after Kumagai and Oba) uses a static permittivity of 14.8 to 16.6 by axis. Of three sites it is on the one that is lowest at a charge of +1, by 0.96 and 1.17 eV in PBEsol. Its other charges were started only there, and on another site its levels may differ.", "As the Fermi level rises through the gap, the defect's charge seems to go from +1 to 0, then −1. (+1/0) lies 0.76 eV above the valence-band top and 0.53 eV below the conduction-band bottom. (0/−1) lies 1.03 eV above the valence-band top and 0.26 eV below the conduction-band bottom.", "Counting from the valence-band top, the study from r²SCAN's energies, in HSE06's gap of 1.2 eV, has (+1/0) at 0.66 eV; (0/−1) at 1.02 eV. That puts (+1/0) 0.53 eV and (0/−1) 0.17 eV below HSE06's conduction-band bottom.", "At a charge of +1, one P atom nearby moves 2.1 Å, into the empty site (so that the vacancy is then on that atom's site), and then has 1 Al at 2.49 Å and 6 Ca at 2.96 to 3.02 Å. At a charge of 0, with one unpaired electron, its nearest P (at first 2.26 Å away) moves about 0.05 Å inwards, and its nearest Al (at first 2.59 Å away) moves about 0.15 Å outwards. At a charge of −1, its nearest P (at first 2.26 Å away) moves about 0.05 Å outwards, and its nearest Al (at first 2.59 Å away) moves about 0.1 Å inwards.", "Not every starting structure settled in the search for a distortion that traps an electron at a charge of +1, so a lower state at a charge of 0 may have been missed.", "At a charge of +1 the vacancy has moved from the site that is named to a neighbouring one, which may be of another kind. Only the nearest neighbours are listed, so longer bonds may be left out.", "The study in r²SCAN has these doubts, which the hybrid hasn't tested. A separate search, for the crystal's doping limits, found this defect lower, with a formation energy at the valence-band top of 3.26 eV at a charge of −2 and 4.47 eV at −3, though perhaps on another site. So a stable charge or a level may be missing or wrong here.", "The remaining notes are on the crystal's structure and ground state.", "At its size, the gap in r²SCAN is typically 20 to 40% too narrow, by our tests, and can be under half the real one."], "on_the_method": {"known_error": "This sort of defect wasn't checked systematically, but donors' levels deeper than 0.1 eV were 0.4 eV from measured ones on average, and anion vacancies' 0.2 eV."}}, "run_times": {"this_property": ["Our DFT code, r²SCAN DFPT permittivity and Born charges with their ground state (26 atoms, 48 k-points, 144-point k-mesh for the density and further k-points of its own for the field's response): 3.6 min on 16 vCPUs (AMD EPYC).", "Our DFT code, RPA@r²SCAN dielectric matrix at one q-point with its ground state (26 atoms, 2 k-points, 2,382 empty bands, 100 eV screening cutoff): 2.9 min on 16 vCPUs (AMD EPYC).", "Our DFT code, DD-RSH-CAM single point (26 atoms, 32 k-points): 4.1 min on 32 vCPUs (Intel Xeon).", "Our DFT code, DD-RSH-CAM's screened stand-in single point with band energies (26 atoms, 32 k-points, bands at 2 k-points): 2.7 min on 32 vCPUs (AMD EPYC).", "Our DFT code, r²SCAN single point (26 atoms, 20 k-points): 8 s on 4 vCPUs (AMD EPYC).", "Our DFT code, HSE06 single point with band energies (26 atoms, 32 k-points, bands at 2 k-points): 3.2 min on 32 vCPUs (AMD EPYC).", "Our DFT code, r²SCAN single point with band energies (26 atoms, 63 k-points, bands at 4 k-points): 7 s on 16 vCPUs (AMD EPYC).", "Our DFT code, r²SCAN DFPT Γ-point phonons, permittivity and Born charges with their ground state (26 atoms, 48 k-points, 144-point k-mesh for the density and further k-points of its own for the field's response): 5.3 min on 16 vCPUs (AMD EPYC).", "pydefect, finite-size charge corrections, 20 runs: 2 to 4 s each on 4 vCPUs, summing to 53 s.", "Its runs, timed or not, include those on the perfect crystal, and the semilocal search for the defect's structures."]}}